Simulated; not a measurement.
{"formula": "V(BF4)F", "space_group": "C2/c", "property": "lattice thermal conductivity", "of": {"temperature_K": 300}, "method": {"name": "the phonons' Boltzmann equation by relaxation times, with three-phonon and isotope scattering but none by spins, and wave-like tunnelling between branches, on forces from r²SCAN+U", "program": "The DFT code and phono3py 4.13, with our own scripts for the force constants", "known_error": "In our tests near 300 K, some in PBEsol, crystals that were too anharmonic for this method or had imaginary modes came out at 0.3 to 4 times the measured value."}, "notes": ["The crystal is taken as perfectly ordered, and any mixing of its elements on one kind of site, as in a solid solution, would usually lower the conductivity, and greatly if their masses differ widely.", "The forces are those of the antiferromagnetic state that was calculated, at 0 K. Heat that the spins carry is left out, and so is their scattering of phonons. That scattering would lower the lattice's part, above all where the spins are disordered. In our test at 300 K, MnF₂, MnO and MnTe, and NiO and Fe₂O₃ with a U, came out at 0.7 to 1.4 times their measured conductivities, but Cr₂O₃ at 3.4 times.", "An element's sites are numbered in the order in which the structure lists them.", "The remaining notes are on the crystal's structure and ground state.", "In our tests on five chlorides and bromides, the gap in r²SCAN with a U was up to 1.5 eV too narrow. We have tested no fluoride, whose gap may be several eV too narrow.", "r²SCAN+U can choose the wrong magnetic order, or give one to a crystal that really has none."], "caution": "Some of these results are doubtful; see the notes after them.", "structure": {"cell": {"a": 7.015, "b": 7.951, "c": 7.423, "beta": 117.48}, "sites": [["V", "4a", 0, 0, 0], ["B", "4e", 0, 0.3422, 0.25], ["F", "4e", 0, 0.9057, 0.25], ["F", "8f", 0.0793, 0.2409, 0.1451], ["F", "8f", 0.1653, 0.4437, 0.3891]], "relaxed_in": "r²SCAN+U (U = 1 eV on V)", "starting_structure": "a calculated one from the Alexandria database"}, "values": {"conductivity_W_per_m_K": null}, "ground_state": {"method": "r²SCAN+U", "program": "dft", "energy_above_hull_meV_per_atom": 26, "magnetic_order": "antiferromagnetic"}, "notes_on_the_results": {"notes": ["The conductivity isn't settled, since the fitted force constants give imaginary phonons, among them one of 10i cm⁻¹ at Γ, with 97% of its kinetic energy on F (68% on F3 and 26% on F2), which may be the fit's error or a real instability.", "With the imaginary modes simply left out, phono3py gives 1.4 W/(m K) at 300 K, as a mean over directions, with principal values from 0.92 to 1.9. That is by relaxation times and tunnelling, and without four-phonon scattering. It may be far off, and counts as no value. In our test in DFT, five real crystals with modes of up to 110i cm⁻¹ came out at 0.3 to 1.9 times their measured conductivities.", "Its harmonic spectrum, by frozen waves, leaves it unsettled whether any mode is imaginary. The lowest came out at 10i cm⁻¹ at Γ.", "The remaining notes are on the crystal's structure and ground state.", "In rougher runs, whose k-points may differ, another magnetic order lies only 2.3 meV per V above the one that is given, and has a gap in r²SCAN+U that is about 0.4 eV narrower."]}, "run_times": {"this_property": ["Drawing of randomly displaced supercells: 2 s on 4 vCPUs (AMD EPYC).", "r²SCAN+U single point, 102 runs (spin-polarised): from 9 s (70 atoms, 4 k-points) to 29 s (70 atoms, 12 k-points) on 16 vCPUs (AMD EPYC), summing to 26 min.", "r²SCAN+U single point, 2 runs (42 atoms, 4 k-points, spin-polarised): 20 to 21 s each on 4 vCPUs (AMD EPYC).", "PBEsol+U single point (14 atoms, 63 k-points, spin-polarised): 13 s on 4 vCPUs (AMD EPYC).", "PBEsol+U single point (14 atoms, 243 k-points, spin-polarised): 14 s on 16 vCPUs (AMD EPYC).", "PBEsol+U relaxation (14 atoms, 63 k-points, spin-polarised, 6 steps): 11 s on 16 vCPUs (AMD EPYC).", "PBEsol+U single point with band energies, 2 runs (14 atoms, 243 k-points, spin-polarised): 20 s (bands at 59 k-points) and 22 s (bands at 150 k-points) on 16 vCPUs (AMD EPYC).", "PBEsol+U DFPT permittivity and Born charges with their ground state (14 atoms, 63 k-points, further k-points of its own for the field's response, spin-polarised): 28 s on 16 vCPUs (AMD EPYC).", "phono3py, harmonic phonons, after a fit of force constants to given forces (14 atoms, 490 q-points): 1.8 min on 16 vCPUs (AMD EPYC).", "phono3py, phonon Boltzmann transport by relaxation times with three-phonon scattering, after a fit of force constants to given forces (14 atoms, 490 q-points): 2.7 min on 16 vCPUs (AMD EPYC).", "Together these used 8.7 vCPU-hours."]}}